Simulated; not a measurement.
{"formula": "Cr2CoRu", "space_group": "Pmmm", "property": "electric field gradients and quadrupole couplings", "method": {"name": "r²SCAN", "program": "dft", "known_error": "In our tests on 74 crystals, none a known magnet or with a U, 83 quadrupole couplings lay typically 10% from the measured ones, but small ones can be far off, and in four salts with nearly degenerate d orbitals Fe's Mössbauer splittings were mostly 1.6 to 3 times too large."}, "notes": ["The gradients are for atoms at rest. Vzz is the tensor's principal value of largest size. A coupling is the size of eQVzz/h, for the isotope's tabulated quadrupole moment Q (Stone, IAEA, INDC(NDS)-0833, 2021). A site's number counts its element's sites in the structure's order.", "The gradients are those of the magnetic state, whose order, uneven filling of the orbitals or slight distortion can give a site a gradient or an asymmetry that the structure's symmetry forbids. Where it makes a site's atoms differ, the largest is given. An NQR line leaves out the hyperfine field of that order, which would split it.", "The remaining notes are on the crystal's structure and ground state.", "r²SCAN puts the magnetic metals Cr, Fe and Co too low in energy beside many of their compounds, so one that has been made can seem unstable, most of all where that element is among its competing phases.", "r²SCAN can give a metal moments that are too large, or that the real one lacks, and can choose the wrong order.", "r²SCAN's large moments on Cr made several metals' volumes over 5% too large in our tests."], "caution": "Some of these results are doubtful; see the notes after them.", "structure": {"cell": {"a": 2.965, "b": 4.102, "c": 4.209}, "sites": [["Cr", "1a", 0, 0, 0], ["Cr", "1f", 0.5, 0.5, 0], ["Co", "1d", 0.5, 0, 0.5], ["Ru", "1g", 0, 0.5, 0.5]], "relaxed_in": "r²SCAN", "starting_structure": "a calculated one from the Alexandria database"}, "values": {"sites": {"Cr1": {"Vzz_1e21_V_per_m2": -2.08, "asymmetry": 0.67, "isotope": "53Cr", "quadrupole_coupling_size_MHz": 7.54, "highest_NQR_line_MHz": 4.04}, "Cr2": {"Vzz_1e21_V_per_m2": -1.73, "asymmetry": 0.96, "isotope": "53Cr", "quadrupole_coupling_size_MHz": 6.27, "highest_NQR_line_MHz": 3.59}, "Co": {"Vzz_1e21_V_per_m2": 1.93, "asymmetry": 0.12, "Vzz_axis": "along b", "isotope": "59Co", "quadrupole_coupling_size_MHz": 19.6, "highest_NQR_line_MHz": 4.2}, "Ru": {"Vzz_1e21_V_per_m2": -2.82, "asymmetry": 0.34, "isotope": "101Ru", "quadrupole_coupling_size_MHz": 31.4, "highest_NQR_line_MHz": 9.22}}}, "ground_state": {"method": "r²SCAN", "program": "dft", "energy_above_hull_meV_per_atom": 159, "magnetic_order": "ferrimagnetic", "kind_of_order_is_decided_in_this_method": false}, "notes_on_the_results": {"notes": ["By Löwdin's projections, Co's d orbitals hold 7.64 electrons, and dxy + dx²−y² − (dxz + dyz)/2 − dz² is +0.15, with z along the axis of Vzz. These counts move charge from anions to cations, so they compare only between sites with like neighbours, and to about 0.03 electron. A positive imbalance makes Vzz more positive, but uneven p orbitals, which aren't counted, often outweigh it.", "At Cr1, Cr2 and Ru, a coarser mesh of k-points may change the gradient by up to a quarter, or by 0.04 × 10²¹ V/m² where it is small.", "Where the asymmetry is near 1, Vzz's sign and axis say little.", "The remaining notes are on the crystal's structure and ground state.", "The crystal's relaxation moved far from the starting structure.", "The crystal's relaxation began in space group P4/mmm with 4 atoms in the primitive cell, and didn't keep that symmetry.", "The magnetic order is undecided, since the runs disagree on how the lowest states rank.", "The ground state leaves out spin–orbit coupling, which is strong on Ru, and can change or remove the moments, and with them the order and any gap."]}, "run_times": {"this_property": ["r²SCAN single point with electric field gradients, 2 runs (4 atoms, spin-polarised): 89 s (7,448 k-points) and 4.3 min (19,440 k-points) on 16 vCPUs (Intel Xeon).", "r²SCAN single point (4 atoms, 3,872 k-points, spin-polarised): 53 s on 16 vCPUs (Intel Xeon).", "Together these used 1.8 vCPU-hours."]}}